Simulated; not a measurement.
{"formula": "RaSr3Mn4O12", "space_group": "P-6m2", "property": "effective masses", "method": {"name": "r²SCAN+U without spin–orbit coupling or phonons, as the bare bands' conductivity masses, averaged over each edge's carriers at 300 K", "program": "The DFT code and BoltzTraP2 26.3.1"}, "notes": ["A carrier's mass is the harmonic mean over directions.", "The distance to the next band is the least at one k-point, among the states within 0.1 eV of the edge.", "Spin–orbit coupling on its heavy atoms can change the masses markedly.", "The moments are held in their order, which a real crystal may have lost at 300 K. Another order, even of nearly the same energy, can halve or double a heavy mass.", "These masses can depend strongly on the U, and with the same U two codes differed by a quarter in one of our tests. Real carriers in such a crystal may hop as small polarons, which are left out.", "The remaining notes are on the crystal's structure and ground state.", "Nearly all the compounds of Ra from which the hull is built are copies of like elements' compounds, so a missing competing phase is likelier than usual.", "In our tests on oxides, the gap in r²SCAN with a U missed measured ones by 0.5 eV on average, and was about as often too wide as too narrow.", "r²SCAN+U can choose the wrong magnetic order, or give one to a crystal that really has none."], "caution": "Some of these results are doubtful; see the notes after them.", "structure": {"cell": {"a": 5.534, "c": 9.176}, "sites": [["Ra", "1a", 0, 0, 0], ["Sr", "1d", "1/3", "2/3", 0.5], ["Sr", "2i", "2/3", "1/3", 0.2684], ["Mn", "2g", 0, 0, 0.3637], ["Mn", "2h", "1/3", "2/3", 0.1382], ["O", "3j", 0.4808, 0.5192, 0], ["O", "3k", 0.8492, 0.1508, 0.5], ["O", "6n", 0.1693, 0.8307, 0.2572]], "relaxed_in": "r²SCAN+U (U = 1.7 eV on Mn)", "starting_structure": "a guess, made by putting other elements into another crystal's structure, with its cell estimated from like compounds, by learned potentials and a fit to DFT's volumes"}, "values": {"electron_mass_mₑ": 3.1, "electron_masses_by_direction_mₑ": {"in the ab plane": 3.8, "along c": 2.3}, "electron_density_of_states_mass_mₑ": 6.1, "effective_density_of_conduction_states_at_300_K_per_cm3": 3.8e+20, "conduction_bottom_at": "Γ", "distance_to_the_next_conduction_band_of_its_spin_eV": 0.0, "hole_mass_mₑ": 4.2, "hole_masses_by_direction_mₑ": {"in the ab plane": 3.8, "along c": 5.3}, "hole_density_of_states_mass_mₑ": 3.4, "effective_density_of_valence_states_at_300_K_per_cm3": 1.5e+20, "valence_top_at": "Γ", "distance_to_the_next_valence_band_of_its_spin_eV": 0.09}, "ground_state": {"method": "r²SCAN+U", "program": "dft", "energy_above_hull_meV_per_atom": 41, "magnetic_order": "antiferromagnetic"}, "notes_on_the_results": {"notes": ["Two bands of one spin meet at the conduction bottom, to within 5 meV."], "on_the_method": {"known_error": "We have no test on magnets or on bands as narrow as its electrons' and holes', whose masses depend strongly on the functional and the U, and whose real carriers often hop as small polarons."}}, "run_times": {"this_property": ["r²SCAN+U single point with band energies, 5 runs (20 atoms, 196 k-points, spin-polarised): from 42 s (bands at 40 k-points) to 4.5 min (bands at 320 k-points) on 16 vCPUs (Intel Xeon), summing to 14 min.", "BoltzTraP2, band interpolation and Boltzmann transport (20 atoms, 22 bands, 259 irreducible k-points): 14 s on 4 vCPUs (Intel Xeon).", "Together these used 3.8 vCPU-hours."]}}